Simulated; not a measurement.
{"formula": "Ba2MgIr4Ge4", "space_group": "Cmcm", "property": "plasma frequency and Fermi velocity", "method": {"name": "r²SCAN", "program": "The DFT code and BoltzTraP2 26.3.1", "known_error": "In our tests on 28 metals, its plasma frequencies missed the measured ones by 13% in the median and were mostly too high, most of all in the magnets Fe and FeSn, at 1.7 and 2.6 times the measured."}, "notes": ["BoltzTraP2 interpolated the bands from 1392 irreducible k-points. The sums over the Fermi surface are at 300 K, without spin–orbit coupling. The plasma frequency is Drude's, unscreened. All electrons are taken to have one mean free path λ, which isn't calculated. Correlations that make electrons heavier are left out."], "values": {"plasma_frequency_eV": 2.21, "rms_fermi_velocity_1e5_m_per_s": 3.15, "resistivity_times_mean_free_path_1e-16_ohm_m2": 34.3, "lowest_plasma_frequency_eV": 0.86, "highest_plasma_frequency_eV": 2.73, "resistivity_times_mean_free_path_along_best_axis_1e-16_ohm_m2": 23.8, "resistivity_times_mean_free_path_along_worst_axis_1e-16_ohm_m2": 170}, "structure": {"cell": {"a": 11.129, "b": 7.135, "c": 11.596}, "sites": [["Ba", "8e", 0.2048, 0, 0], ["Mg", "4c", 0, 0.0183, 0.25], ["Ir", "8f", 0, 0.3223, 0.6299], ["Ir", "8g", 0.1274, 0.3676, 0.25], ["Ge", "8f", 0, 0.3345, 0.0772], ["Ge", "8g", 0.1854, 0.7063, 0.25]], "relaxed_in": "r²SCAN", "starting_structure": "a calculated one from the Materials Project"}, "ground_state": {"method": "r²SCAN", "program": "dft", "energy_above_hull_meV_per_atom": 0, "magnetic_order": "none"}, "notes_on_the_results": {"notes": ["The plasma frequency is 2.73 eV along c, 2.53 along a and 0.86 along b, with a root mean square of 2.21. On their own k-mesh, these sums have 0.39 states per eV and atom at the Fermi level.", "The resistivity times λ is 23.8 × 10⁻¹⁶ Ω m² along c, 25.4 along a and 170 along b, with a harmonic mean of 34.3."]}, "run_times": {"this_property": ["r²SCAN single point with band energies, 10 runs (22 atoms, 108 k-points): from 25 s (bands at 40 k-points) to 1.9 min (bands at 320 k-points) on 16 vCPUs (AMD EPYC), summing to 13 min.", "BoltzTraP2, band interpolation and Boltzmann transport, 5 runs (22 atoms, 7 bands): from 3 s (93 irreducible k-points) to 14 s (1,392 irreducible k-points) on 4 vCPUs (AMD EPYC), summing to 31 s.", "Together these used 3.4 vCPU-hours."]}}